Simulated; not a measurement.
{"formula": "BaGdO2", "space_group": "R-3m", "property": "Raman spectrum", "method": {"name": "harmonic modes at Γ, from force constants by displacements in r²SCAN", "program": "The DFT code, with our own scripts for the modes and their symmetries", "known_error": "In our tests on 8 metals, half of 23 measured Raman lines were met within 2.1%, but three were 13 to 15% off."}, "notes": ["Only a few kinds of bond are examined in naming a mode's motion, so it may also stretch others.", "The lines' areas aren't calculated.", "The magnetic order has less symmetry than the atoms, and the modes are averaged over its domains, so any splitting that it causes is left out.", "Scattering by magnons is left out.", "The k-points can move a metal's low modes far: in our tests a denser mesh raised one by half in one metal, and made a large imaginary one real in another.", "The remaining notes are on the crystal's structure and ground state.", "Without a U, r²SCAN can turn an insulating oxide or halide with moments into a metal.", "r²SCAN can choose the wrong magnetic order in a metal."], "caution": "Some of these results are doubtful; see the notes after them.", "structure": {"cell": {"a": 3.581, "c": 18.751}, "sites": [["Ba", "3a", 0, 0, 0], ["Gd", "3b", 0, 0, 0.5], ["O", "6c", 0, 0, 0.2296]], "relaxed_in": "r²SCAN", "starting_structure": "a calculated one from the Alexandria database"}, "values": {"lines_allowed_by_symmetry": 2, "strongest_line_cm-1": null, "strongest_line_percent_of_area": null, "strongest_line_efficiency_1e-9_per_cm_per_sr": null, "total_efficiency_1e-9_per_cm_per_sr": null, "lines": [{"frequency_cm-1": 344, "symmetry": "Eg", "kinetic_energy_and_motion": "O 100%; stretches Gd–O"}, {"frequency_cm-1": 388, "symmetry": "A1g", "kinetic_energy_and_motion": "O 100%"}], "optical_modes_by_where_symmetry_allows_them": {"Raman": "A1g + Eg", "infrared": "2A2u + 2Eu"}}, "ground_state": {"method": "r²SCAN", "program": "dft", "energy_above_hull_meV_per_atom": 90, "magnetic_order": "antiferromagnetic"}, "notes_on_the_results": {"notes": ["In r²SCAN the crystal has no gap, so any laser would be in resonance.", "A separate calculation of its harmonic spectrum, by frozen waves, found no imaginary mode at its own wavevectors."]}, "run_times": {"this_property": ["r²SCAN finite-difference Γ-point phonons with their ground state (8 atoms, 616 k-points, spin-polarised): 48 min on 16 vCPUs (Intel Xeon)."]}}